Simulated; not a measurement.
{"formula": "Ni4Zn5", "space_group": "I4/mmm", "property": "electric field gradients and quadrupole couplings", "method": {"name": "r²SCAN", "program": "our DFT code", "known_error": "In our tests on 74 crystals, 83 quadrupole couplings of various elements lay typically 10% from the measured ones, and within 25% four times in five, though small ones can be far off."}, "notes": ["The gradients are for atoms at rest. Vzz is the tensor's principal value of largest size. A coupling is the size of eQVzz/h, for the isotope's tabulated quadrupole moment Q (Stone, IAEA, INDC(NDS)-0833, 2021). A site's number counts its element's sites in the structure's order.", "The gradient at Ni is less sure than the known error says. In our repeats of gradients over 0.3 × 10²¹ V/m² that passed our other checks, our DFT code's and VASP's sizes differed by over a quarter at 17 of 48 sites of Ni and 12 of 44 of Ir, against 4% of all others."], "caution": "Some of these results are doubtful; see the notes after them.", "structure": {"cell": {"a": 7.6, "c": 3.697}, "sites": [["Ni", "8i", 0.3363, 0, 0], ["Zn", "2a", 0, 0, 0], ["Zn", "8h", 0.3287, 0.3287, 0]], "relaxed_in": "r²SCAN", "starting_structure": "a calculated one from the Alexandria database"}, "values": {"sites": {"Ni": {"Vzz_1e21_V_per_m2": 1.06, "asymmetry": 0.75, "isotope": "61Ni", "quadrupole_coupling_size_MHz": 4.17, "highest_NQR_line_MHz": 2.27}, "Zn1": {"Vzz_1e21_V_per_m2": 3.51, "asymmetry": 0.0, "Vzz_axis": "along c", "isotope": "67Zn", "quadrupole_coupling_size_MHz": 10.4, "highest_NQR_line_MHz": 3.11}, "Zn2": {"Vzz_1e21_V_per_m2": 2.43, "asymmetry": 0.57, "Vzz_axis": "at right angles to c", "isotope": "67Zn", "quadrupole_coupling_size_MHz": 7.17, "highest_NQR_line_MHz": 2.04}}}, "ground_state": {"method": "r²SCAN", "program": "our DFT code", "energy_above_hull_meV_per_atom": 88, "magnetic_order": "none"}, "notes_on_the_results": {"notes": ["At Ni, a coarser mesh of k-points may change the gradient by up to a quarter, or by 0.04 × 10²¹ V/m² where it is small."]}, "run_times": {"this_property": ["Our DFT code, r²SCAN single point with electric field gradients, 2 runs (9 atoms): 11 s (2,187 k-points) and 20 s (3,993 k-points) on 16 vCPUs (AMD EPYC)."]}}